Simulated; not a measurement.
{"formula": "Ga8SbAs7", "space_group": "F-43m", "property": "point defect", "of": {"defect": "Sb vacancy"}, "method": {"name": "DD-RSH-CAM supercell at one k-point, with the atoms relaxed from where r²SCAN left them after a search in PBEsol, and corrected for its size, with r²SCAN's changes of energy in a larger supercell of 128 atoms", "program": "VASP 6.6.1, with our DFT code for the band gap and the permittivities, and pydefect 0.10.1 for the correction", "known_error": "Seven anion vacancies' levels were 0.2 eV from measured ones on average; those tests had no larger supercell and no relaxation in the hybrid."}, "notes": ["Those differ slightly, which adds to the error of any difference between the runs, and can by itself fail a check.", "The remaining notes are on the crystal's structure and ground state.", "With spin–orbit coupling a gap in r²SCAN is usually too narrow, so it needn't be nearer the real one than the gap without."], "caution": "Some of these results are doubtful; see the notes after them.", "values": {"host_band_gap_eV": 1.02, "stable_charges": null, "transition_levels": [{"charges": "+1/0", "above_valence_band_eV": null, "below_conduction_band_eV": null}]}, "structure": {"cell": {"a": 11.455}, "sites": [["Ga", "16e", 0.1295, 0.1295, 0.1295], ["Ga", "16e", 0.6247, 0.6247, 0.6247], ["Sb", "4a", 0, 0, 0], ["As", "4b", 0.5, 0.5, 0.5], ["As", "24g", 0.0001, 0.25, 0.25]], "relaxed_in": "r²SCAN", "starting_structure": "an ordered model of a disordered alloy, made by putting other elements into a structure from the Materials Project or the Crystallography Open Database and relaxing it with the learned potential PET-OMat"}, "ground_state": {"method": "r²SCAN", "program": "our DFT code", "energy_above_hull_meV_per_atom": 18, "magnetic_order": "none"}, "notes_on_the_results": {"notes": ["Charges from +3 to +1 were calculated, in a supercell of 64 atoms whose images lie 11.5 Å apart. There, at one mean-value k-point, away from Γ, VASP relaxed seven defect structures with PBEsol, and then, with r²SCAN, the best at each charge that the defect held. A relaxation stops, often at its first step in the second functional, once it is predicted to gain under 4 meV more in the first or 8 meV in the second, and that gain is counted. One that runs out of steps may have up to 50 meV left. The size correction (after Kumagai and Oba) uses a static permittivity of 13.2, from our DFT code's perturbation theory with r²SCAN. That functional gives this crystal a direct gap of only 0.55 eV, so the permittivity is a rough one, from a coarse k-mesh that avoids the points of high symmetry.", "VASP then relaxed the perfect cell and three of the defect's structures in DD-RSH-CAM, on the same lattice. The perfect cell's atoms hardly moved. The valence-band top is the perfect cell's highest level, moved by r²SCAN's step from its k-point to the true top, and the gap of 1.0 eV is DD-RSH-CAM's by our DFT code. These values leave out spin–orbit coupling, which narrows the ground state's gap by 0.14 eV. DD-RSH-CAM's share of exact exchange falls from 100% at short range to 8% at long range, which is the inverse of the crystal's electronic permittivity, and is half way between at 0.4 Å.", "The study in r²SCAN has these doubts. A separate search, for the crystal's doping limits, found this defect lower in the first supercell, with a formation energy at the valence-band top of 2.93 eV at a charge of −1, 3.86 eV at −2 and 4.66 eV at −3. So which charges are stable isn't settled, nor is any level or energy that this undercuts. The hybrid started only from its structures, so a level beside a charge of +1, 0, −1, −2 and −3 isn't settled here either.", "With r²SCAN, VASP also relaxed the states that are stable or nearly so in a larger supercell, of 128 atoms whose images lie 16.2 Å apart, and corrected them likewise. That changed their energies by +0.07 eV at +3 and +0.16 eV at +1. DD-RSH-CAM wasn't run in that cell, and its energies at those charges are given the same changes.", "As the Fermi level rises through the gap, the defect's charge seems to go from +1 to 0. (+1/0) is shallow: no supercell had that charge, and a hydrogen-like model with a calculated band mass of 0.07 free-electron masses binds it by under 0.01 eV. No negative state was found to be stable in the gap.", "Counting from the valence-band top, the study from r²SCAN's energies, in HSE06's gap of 0.9 eV, has (+1/0) shallow, under 0.01 eV from the conduction-band bottom by a hydrogen-like model. Not all of that study's levels are settled.", "At a charge of +1, its 4 nearest Ga (at first 2.57 Å away) move by up to 0.3 Å outwards and 0.4 Å inwards.", "At a charge of +3 it can rearrange, but the best such structure that was found misses being stable by 0.17 eV where it comes nearest: its 4 nearest Ga (at first 2.57 Å away) move about 0.3 Å outwards.", "The defect's own relaxation in DD-RSH-CAM gained 0.01 eV at +3, 0.02 eV at +2 and 0.02 eV at +1.", "No run was made at a charge of 0, so a deeper state there isn't ruled out. No run was made at a negative charge, since the search stops where PBEsol shows no level of the defect's own for more electrons, so such a state isn't ruled out.", "The remaining notes are on the crystal's structure and ground state.", "Without spin–orbit coupling, a narrow gap in r²SCAN of a compound of Sb, Te, Hg or Tl can be too wide as well as too narrow."]}, "run_times": {"this_property": ["Our DFT code, r²SCAN DFPT permittivity and Born charges with their ground state (16 atoms, 5×5×5 k-mesh, further k-points of its own for the field's response): 69 s on 16 vCPUs (AMD EPYC).", "Our DFT code, RPA@r²SCAN dielectric matrix at one q-point with its ground state (16 atoms, 1 k-point, 1,567 empty bands, 150 eV screening cutoff): 31 s on 16 vCPUs (AMD EPYC).", "Our DFT code, DD-RSH-CAM single point (16 atoms, 4×4×4 k-mesh): 1.9 min on 16 vCPUs (AMD EPYC).", "Our DFT code, r²SCAN single point (16 atoms, 3×3×3 k-mesh): 9 s on 4 vCPUs (Intel Xeon Platinum 8488C).", "Our DFT code, HSE06 single point (16 atoms, 4×4×4 k-mesh): 40 s on 16 vCPUs (AMD EPYC).", "Our DFT code, r²SCAN single point with band energies (16 atoms, 4×4×4 k-mesh, bands at 4 k-points): 15 s on 4 vCPUs (Intel Xeon 6975P-C).", "Our DFT code, r²SCAN DFPT permittivity and Born charges with their ground state (16 atoms, 3×3×3 k-mesh): 7.4 min on 4 vCPUs (Intel Xeon Platinum 8175M).", "Our DFT code, r²SCAN DFPT Γ-point phonons with their ground state (16 atoms, 3×3×3 k-mesh): 15 min on 16 vCPUs (AMD EPYC).", "pydefect, finite-size charge corrections, 15 runs: 2 to 4 s each on 4 vCPUs (AMD EPYC), summing to 43 s.", "Its runs, timed or not, include those on the perfect crystal, and the semilocal search for the defect's structures."]}}